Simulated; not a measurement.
{"formula": "CaWO4", "space_group": "I4_1/a", "property": "the band gap in LAK, TASK, mTASK or HLE17, semilocal stand-ins for a hybrid", "method": {"name": "a meta-GGA made for gaps, starting from the crystal as relaxed in r²SCAN", "program": "VASP 6.6.1", "settings": {"functional": "HLE17"}, "run_in": "HLE17", "in_general": "Each meta-GGA is self-consistent on the ground state's structure and magnetic order, without spin–orbit coupling. In our tests against measured gaps, mean errors for s–p semiconductors and wide-gap insulators were: TASK +0.1 and −0.5 eV, mTASK +0.4 and +0.5, LAK −0.2 and −2.4, HLE17 −0.3 and −1.7, and r²SCAN −0.6 and −2.5. All were low for oxides with empty d shells, and TASK averaged −0.7 in oxides and fluorides. VASP gives the levels, and our own scripts find the band edges. Any check in GPAW calls Libxc through a wrapper of our own for LAK and HLE17, and makes some of its PAW files afresh.", "caveats": ["HLE17's authors scaled its exchange and correlation empirically, partly to match semiconductors' measured band gaps, and this crystal may have been among those used."]}, "values": {"band_gap_in_HLE17_in_eV": 4.23, "excess_of_the_least_direct_gap_over_the_band_gap_in_HLE17_in_eV": 0}, "structure": {"origin_choice": 2, "cell": {"a": 5.241, "c": 11.345}, "sites": [["Ca", "4a", 0, 0.25, 0.125], ["W", "4b", 0, 0.25, 0.625], ["O", "16f", 0.1539, 0.0086, 0.7109]], "relaxed_in": "r²SCAN", "starting_structure": "a measured one from the Crystallography Open Database"}, "notes_on_the_results": {"notes": ["Band gap in HLE17, by VASP, on the structure that r²SCAN gave: 4.23 eV, direct, at Γ.", "Band gap in r²SCAN itself, by our DFT code in the ground state: 4.60 eV, direct, at Γ."]}, "run_times": {"this_calculation": ["VASP, HLE17 ground state and band-edge search (12 atoms, 75 k-points): 2.8 min on 16 vCPUs (AMD EPYC)."]}}